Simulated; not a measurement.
{"formula": "K2PbCr2O8", "space_group": "R-3m", "property": "Seebeck coefficient against doping and temperature", "of": {"carriers": "electrons"}, "method": {"name": "Boltzmann equation at a constant relaxation time, on r²SCAN's bands with spin–orbit coupling", "program": "The DFT code and BoltzTraP2 26.3.1", "known_error": "In our only tests with gaps over 1 eV in r²SCAN, on three oxides and TiCoSb, whose gaps reach 2.2 eV, it fell short of all 14 measured coefficients, typically by a third."}, "notes": ["BoltzTraP2 interpolated the bands from 126 k-points that symmetry leaves distinct, and misses further points near the edges by about 1 meV.", "Each mass is that of one parabolic band with as many electrons and the same conductivity or Seebeck coefficient.", "While one sign of carrier conducts, the coefficient depends on how the relaxation time changes with energy, and not on its length. The second set of values has scattering in proportion to the density of states, which in doped crystals missed measurements by more, nearly always falling short, and sometimes had the wrong sign.", "The highest power factor is sought among the dopings of 10¹⁷ to 10²¹ per cm³ that give the coefficient the carriers' own sign, and leave the Fermi level within 0.5 eV of the gap.", "Doping only moves the Fermi level in the static crystal's bands, which is crude at 10²¹ per cm³. Phonon drag and polarons are left out, and whether the crystal can be so doped or so heated isn't calculated.", "The remaining notes are on the crystal's structure and ground state.", "In a chromate or an alkali metal's vanadate, the gap in r²SCAN can be too wide, as four were by 15 to 23% in our tests.", "With spin–orbit coupling a gap in r²SCAN is usually too narrow, so it needn't be nearer the real one than the gap without."], "caution": "Some of these results are doubtful; see the notes after them.", "values": {"net_doping_per_cm3": [1e+18, 1e+19, 1e+20, 1e+21], "seebeck_coefficient_microvolt_per_K": {"300 K": [-614, -415, -218, -48], "600 K": [-677, -478, -280, -98], "900 K": [-719, -521, -323, -136]}, "seebeck_coefficient_with_scattering_by_density_of_states_microvolt_per_K": {"300 K": [-602, -404, -208, -31], "600 K": [-656, -458, -259, -59], "900 K": [-685, -487, -288, -88]}, "seebeck_coefficient_by_axis_microvolt_per_K": {"a": {"300 K": [-614, -415, -218, -48], "600 K": [-676, -478, -280, -98], "900 K": [-719, -521, -323, -136]}, "c": {"300 K": [-660, -466, -301, -100], "600 K": [-791, -594, -397, -195], "900 K": [-886, -688, -489, -297]}}, "conductivity_over_relaxation_time_1e18_per_ohm_m_s": {"300 K": [0.016, 0.16, 1.6, 14], "600 K": [0.015, 0.15, 1.5, 13], "900 K": [0.013, 0.13, 1.3, 11]}, "conductivity_over_relaxation_time_by_axis_1e18_per_ohm_m_s": {"a": {"300 K": [0.024, 0.24, 2.4, 21], "600 K": [0.022, 0.22, 2.2, 19], "900 K": [0.019, 0.19, 1.9, 17]}, "c": {"300 K": [2.1e-05, 0.00021, 0.002, 0.059], "600 K": [3.9e-05, 0.0004, 0.0042, 0.07], "900 K": [6.6e-05, 0.00067, 0.0069, 0.093]}}, "fermi_level_above_the_conduction_band_bottom_eV": {"300 K": [-0.13, -0.07, 0.0, 0.14], "600 K": [-0.3, -0.18, -0.06, 0.12], "900 K": [-0.5, -0.32, -0.13, 0.09]}, "conductivity_mass_in_electron_masses": {"300 K": [1.7, 1.7, 1.8, 2.0], "600 K": [1.9, 1.9, 1.9, 2.2], "900 K": [2.2, 2.2, 2.2, 2.5]}, "seebeck_mass_in_electron_masses": {"300 K": [2.5, 2.5, 2.4, 1.6], "600 K": [2.1, 2.1, 2.0, 1.8], "900 K": [1.9, 1.9, 1.9, 1.8]}, "highest_power_factor_over_relaxation_time_1e10_W_per_m_K2_s": {"300 K": 8.1, "600 K": 15, "900 K": 22}, "doping_at_that_power_factor_per_cm3": {"300 K": 2e+20, "600 K": 4e+20, "900 K": 6e+20}, "seebeck_coefficient_at_that_power_factor_microvolt_per_K": {"300 K": -169, "600 K": -171, "900 K": -174}, "gap_of_these_bands_eV": 2.48}, "structure": {"cell": {"a": 5.693, "c": 20.885}, "sites": [["K", "6c", 0, 0, 0.1983], ["Pb", "3a", 0, 0, 0], ["Cr", "6c", 0, 0, 0.4006], ["O", "6c", 0, 0, 0.3231], ["O", "18h", 0.1584, 0.8416, 0.5739]], "relaxed_in": "r²SCAN", "starting_structure": "a calculated one from the Materials Cloud three-dimensional crystals database, as copied in the data set Massive Atomic Diversity"}, "ground_state": {"method": "r²SCAN", "program": "dft", "energy_above_hull_meV_per_atom": 0, "magnetic_order": "none"}, "notes_on_the_results": {"notes": ["The bands have a gap of 2.48 eV, against a gap of 2.65 eV without spin–orbit coupling.", "Within 0.3 eV of their bottom, the conduction bands have minima at the zone-boundary point k = (0, 0, 1.5) (one valley) and at Γ (one valley, 0.24 eV higher). Here k is in the reciprocal axes of the conventional cell. Valleys with a barrier of under 15 meV between them count as one.", "The values without an axis are for grains of all orientations side by side. It can conduct under 5% as well along c as it does at best, so the coefficient there is of little use."]}, "run_times": {"this_property": ["r²SCAN+SOC single point with band energies, 2 runs (13 atoms, 4×4×4 k-mesh): 15 s (bands at 28 k-points) and 26 s (bands at 138 k-points) on 16 vCPUs (Intel Xeon).", "BoltzTraP2, band interpolation and Boltzmann transport (13 atoms, 11 bands, 126 irreducible k-points): 5 s on 4 vCPUs (Intel Xeon).", "BoltzTraP2, band interpolation and search for valleys (13 atoms, 11 bands, 126 irreducible k-points): 2 s on 4 vCPUs (Intel Xeon).", "Together these used 11 vCPU-minutes."]}}